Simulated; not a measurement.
{"formula": "Ti2MoCu", "space_group": "P4/mmm", "property": "plasma frequency and Fermi velocity", "method": {"name": "r²SCAN", "program": "The DFT code and BoltzTraP2 26.3.1", "known_error": "In our tests on 28 metals, its plasma frequencies missed the measured ones by 13% in the median and were mostly too high, most of all in the magnets Fe and FeSn, at 1.7 and 2.6 times the measured."}, "notes": ["BoltzTraP2 interpolated the bands from 752 irreducible k-points. The sums over the Fermi surface are at 300 K, without spin–orbit coupling. The plasma frequency is Drude's, unscreened. All electrons are taken to have one mean free path λ, which isn't calculated. Correlations that make electrons heavier are left out."], "structure": {"cell": {"a": 3.177, "c": 5.97}, "sites": [["Ti", "2g", 0, 0, 0.2443], ["Mo", "1c", 0.5, 0.5, 0], ["Cu", "1d", 0.5, 0.5, 0.5]], "relaxed_in": "r²SCAN", "starting_structure": "a calculated one from the Open Quantum Materials Database"}, "values": {"plasma_frequency_eV": 4.74, "rms_fermi_velocity_1e5_m_per_s": 3.76, "resistivity_times_mean_free_path_1e-16_ohm_m2": 8.6, "lowest_plasma_frequency_eV": 4.59, "highest_plasma_frequency_eV": 4.81, "resistivity_times_mean_free_path_along_best_axis_1e-16_ohm_m2": 8.18, "resistivity_times_mean_free_path_along_worst_axis_1e-16_ohm_m2": 9.56}, "ground_state": {"method": "r²SCAN", "program": "dft", "energy_above_hull_meV_per_atom": 8, "magnetic_order": "none"}, "notes_on_the_results": {"notes": ["The plasma frequency is 4.81 eV in the ab plane and 4.59 along c, with a root mean square of 4.74. On their own k-mesh, these sums have 0.91 states per eV and atom at the Fermi level.", "The resistivity times λ is 8.18 × 10⁻¹⁶ Ω m² in the ab plane and 9.56 along c, with a harmonic mean of 8.60."]}, "run_times": {"this_property": ["r²SCAN single point with band energies, 5 runs (4 atoms, 720 k-points): from 8 s (bands at 126 k-points) to 14 s (bands at 752 k-points) on 4 vCPUs (AMD EPYC), summing to 52 s.", "BoltzTraP2, band interpolation and Boltzmann transport, 3 runs (4 atoms, 5 bands): from 4 s (126 irreducible k-points) to 7 s (752 irreducible k-points) on 4 vCPUs (AMD EPYC), summing to 16 s.", "Together these used 4.5 vCPU-minutes."]}}